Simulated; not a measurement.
{"formula": "Li4NiFeO6", "space_group": "C2", "property": "refractive index and optical absorption", "method": {"name": "r²SCAN+U by independent particles, moved to HSE06's gap, without excitons, local fields, phonons or spin–orbit coupling", "program": "dft", "known_error": "In our test on pyrite, in which so large a shift was set by d levels, this method put the edge of absorption over 1 eV too high."}, "notes": ["In a magnet one shift for all transitions is crude, and those within an ion's own shell, which colour many such crystals, are missing.", "The onsets share the error of HSE06's gap. In our tests on 44 magnetic insulators of 3d metals, HSE06 missed the measured gap, mostly an edge of absorption, by 0.7 eV on average, and was usually too wide.", "The remaining notes are on the crystal's structure and ground state.", "In our tests on oxides, the gap in r²SCAN with a U missed measured ones by 0.5 eV on average, and was about as often too wide as too narrow.", "r²SCAN+U can choose the wrong magnetic order, or give one to a crystal that really has none."], "caution": "Some of these results are doubtful; see the notes after them.", "values": {"refractive_index_at_long_wavelengths": 2.44, "electronic_permittivity": 5.94, "refractive_index_at_589_nm": 2.64, "refractive_index_at_589_nm_by_polarisation": {"perpendicular to the ab plane": 2.46, "along b": 2.72, "along a": 2.75}, "birefringence_at_long_wavelengths": 0.22, "birefringence_at_589_nm": 0.289, "abbe_number": null, "onset_of_direct_absorption_at_1_per_μm_eV": 2.75, "onset_above_band_gap_eV": 0.1, "onset_of_direct_absorption_at_10_per_μm_eV": 2.89, "direct_absorption_at_589_nm_per_μm": 0, "efficiency_of_an_ideal_solar_cell_0.5_μm_thick_by_direct_absorption_percent": 7.6}, "structure": {"cell": {"a": 4.87, "b": 8.421, "c": 4.958, "beta": 109.47}, "sites": [["Li", "2a", 0, 0, 0], ["Li", "2a", 0, 0.3244, 0], ["Li", "2a", 0, 0.6658, 0], ["Li", "2b", 0, 0.1613, 0.5], ["Ni", "2b", 0, 0.8303, 0.5], ["Fe", "2b", 0, 0.4952, 0.5], ["O", "4c", 0.2174, 0.6633, 0.7249], ["O", "4c", 0.2482, 0.4824, 0.2756], ["O", "4c", 0.246, 0.8419, 0.2793]], "relaxed_in": "r²SCAN+U (U = 2.4 eV on Ni and 2.5 eV on Fe)", "starting_structure": "a calculated one from the Open Quantum Materials Database"}, "ground_state": {"method": "r²SCAN+U", "program": "dft", "energy_above_hull_meV_per_atom": 14, "magnetic_order": "antiferromagnetic"}, "notes_on_the_results": {"notes": ["The shift to HSE06's gap, of 1.23 eV, is probably set by d or f levels. It would then be false for the other transitions, and this spectrum far from the real one.", "Every transition is moved up by 1.23 eV, which makes the least direct gap 2.72 eV, as in HSE06. The band gap in HSE06 is 2.66 eV, and without phonons nothing is absorbed between the two.", "The transition across r²SCAN+U's least direct gap is weak: its Kane energy 2|p|²/m is 0.02 eV, as a mean over polarisations. No transition at that point up to 3.0 eV higher has a mean Kane energy of 1 eV.", "The polarisations' onsets lie close together: their spread, from where one reaches 1 per μm to where all do, is 0.03 eV.", "Up to 10 eV, the mean ε₂, smoothed by 0.1 eV, has peaks of 1.5 at 3.0 eV, 8.1 at 3.8 eV, 11 at 4.5 eV and 4.0 at 6.9 eV.", "The mean index rises by 0.2198 from 656 to 486 nm, for an Abbe number of 7.5, which doesn't count, since the crystal absorbs at or near those wavelengths.", "Sunlight (AM1.5G) offers 4.4 mA/cm² above the band gap of 2.66 eV, of which a film 500 nm thick on a mirror, with no reflection at its front, absorbs 3.5 by direct transitions. With only the radiative loss of a perfect absorber with that gap, a film's efficiency would be 7.6%.", "If this gap lies between the filled and the empty d levels of Ni, HSE06 may overstate it, since in pyrite it sets such levels over 1 eV farther apart than GW does (Zhang and Jiang, 2021, Front. Chem. 9, 747972). The onsets would then be too high, and the index too low."]}, "run_times": {"this_property": ["HSE06 single point with band energies (24 atoms, 45 k-points, bands at 10 k-points, spin-polarised): 74 s on 16 vCPUs (Intel Xeon).", "r²SCAN+U single point with independent-particle optics (24 atoms, 256 k-points, 154 bands, k·p interpolation between the k-points, spin-polarised): 81 s on 16 vCPUs (Intel Xeon).", "r²SCAN+U single point with independent-particle optics (24 atoms, 256 k-points, 1 k-point for the optics, 49 empty bands, spin-polarised): 67 s on 16 vCPUs (AMD EPYC).", "Together these used 59 vCPU-minutes."]}}